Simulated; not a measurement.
{"formula": "DyMnO3", "space_group": "Pnma", "property": "orbital make-up of the electronic states", "method": {"name": "r²SCAN+U (U = 1.7 eV on Mn), with Löwdin's projections of the states", "program": "our DFT code", "known_error": "In our tests on eleven compounds of Cr to Ni, VASP's U, which acts on other orbitals than our DFT code's, gave the d states 1 to 9 points more of the valence edge, in one made the lowest empty state another band's, and moved the d states' centre up by up to 0.4 eV and the anion's p down by up to 0.6 in the five where those were compared, while another choice of orbitals often changes a share by 10 to 60% of itself."}, "notes": ["Our DFT code projects the states on free atoms' orbitals, made orthogonal by Löwdin's method, and our own script averages over energy, so counts and shares are approximate.", "A shell's centre is the mean energy of the middle 80% of its filled states, over all its element's atoms, and its marks are the means around their 10% and 90% points. Its count includes its share of the bonds, so a formally empty shell has one too.", "What a shell has below the lowest energy that is counted, as in the 2s bands of N, O and F, is left out, so its count can be short.", "Energies are from the valence-band top, and states are counted down to −12 eV. A shell may have gaps between its marks, so its centre is a mean and needn't be a level. Weight in a distant band can pull a mark far out, and the centre too.", "The U lowers the filled states of the shell that it acts on and raises the empty ones, so these figures depend on its size.", "The shares of the highest filled and the lowest empty state are means over any states that are degenerate with them. Those within 0.3 eV can differ, since a flatter band nearby can outweigh that state.", "The rest of the states lies in shells that aren't named, such as most elements' outer s, or in no orbital, as between the atoms. Most metals' empty p shells aren't projected on, so their neighbours' counts and shares take in part of that weight.", "The d shell of Dy is wide enough to take in part of the neighbours' states, so its weight in the filled states can be too high.", "The remaining notes are on the crystal's structure and ground state.", "Dy is calculated as trivalent, with its 4f electrons held in the core, so their moment and levels are left out. Its PAW file is pslibrary's, regenerated with an added f projector that was set by agreement with VASP.", "In our tests on oxides, the gap in r²SCAN with a U missed measured ones by 0.5 eV on average, and was about as often too wide as too narrow.", "r²SCAN+U can choose the wrong magnetic order, or give one to a crystal that really has none."], "caution": "The crystal's structure or ground state is in some doubt; see the notes after the results.", "values": {"filled_shells": {"Dy 5d": {"electrons_per_atom": 1.2, "centre_eV": -4.4, "lower_mark_eV": -6.2, "upper_mark_eV": -2.5}, "Mn 3d": {"electrons_per_atom": 4.9, "centre_eV": -4.25, "lower_mark_eV": -6.3, "upper_mark_eV": -1.5}, "O 2p": {"electrons_per_atom": 5.0, "centre_eV": -3.85, "lower_mark_eV": -6.0, "upper_mark_eV": -2.1}}, "shares_within_0.3_eV_of_the_valence_band_top_percent": {"O 2p": 50, "Mn 3d": 42, "Dy 5d": 2, "the rest": 6}, "shares_within_0.3_eV_of_the_conduction_band_bottom_percent": {"Mn 3d": 57, "O 2p": 30, "Dy 5d": 3, "the rest": 10}, "shares_of_the_highest_filled_state_percent": {"O 2p": 50, "Mn 3d": 42, "Dy 5d": 1, "the rest": 7}, "shares_of_the_lowest_empty_state_percent": {"Mn 3d": 59, "O 2p": 27, "Dy 5d": 3, "the rest": 11}, "other_spins_edge_below_the_valence_band_top_eV": 1.71, "other_spins_edge_above_the_conduction_band_bottom_eV": 1.9, "top_and_bottom_have_opposite_spins": false}, "structure": {"cell": {"a": 5.83, "b": 7.379, "c": 5.264}, "sites": [["Dy", "4c", 0.0841, 0.25, 0.4814], ["Mn", "4a", 0, 0, 0], ["O", "4c", 0.4609, 0.25, 0.6152], ["O", "8d", 0.1733, 0.5546, 0.7014]], "relaxed_in": "r²SCAN+U (U = 1.7 eV on Mn)", "starting_structure": "a measured one from the Crystallography Open Database"}, "ground_state": {"method": "r²SCAN+U", "program": "our DFT code", "energy_above_hull_meV_per_atom": 0, "magnetic_order_without_4f_moments": "ferromagnetic"}, "notes_on_the_results": {"notes": ["The remaining notes are on the crystal's structure and ground state.", "The gap depends on the magnetic order: on the k-points of the final runs in r²SCAN+U, an order with opposed spins at +4.0 meV per Mn has a gap about 0.9 eV wider than the given order's.", "The electrons with a U may settle in several states, and this is the lowest that a search found in this cell."]}, "run_times": {"this_property": ["Our DFT code, r²SCAN+U single point with density of states (20 atoms, 120 k-points, 880-point k-mesh for the density of states, spin-polarised): 77 s on 16 vCPUs (AMD EPYC)."]}}